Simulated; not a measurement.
{"formula": "Sr2AuN", "space_group": "Cmcm", "property": "Bader charges", "method": {"name": "r²SCAN, with Bader's analysis of the density", "program": "our DFT code", "known_error": "In our tests on over 100 crystals, our DFT code's and VASP's mean charges of an element differed by 0.01 e in the median, and by about 0.3 e at most, in perchlorates, where our DFT code's match a calculation with all the electrons."}, "notes": ["Sites are numbered by element in the order of the structure's list, and are given only where an element's atoms differ by 0.05 e or more.", "A Bader charge is not an oxidation state: in a salt it's usually smaller, and in an alloy it also counts how the atoms share the space.", "Our own script averages the atoms' charges, and gives any maximum of the density on a bond between two like atoms of a non-metal or metalloid to those atoms.", "Electrons between the atoms, as in an electride, count as an atom's unless the density has a maximum there.", "The values leave out spin–orbit coupling."], "caution": "The crystal's structure or ground state is in some doubt; see the notes after the results.", "structure": {"cell": {"a": 3.751, "b": 19.074, "c": 5.254}, "sites": [["Sr", "4c", 0, 0.1003, 0.25], ["Sr", "4c", 0, 0.2855, 0.25], ["Au", "4c", 0, 0.4602, 0.25], ["N", "4c", 0, 0.6921, 0.25]], "relaxed_in": "r²SCAN", "starting_structure": "a measured one from the Crystallography Open Database"}, "values": {"mean_charges_e": {"Sr": 1.39, "Au": -0.86, "N": -1.92}, "charges_of_unlike_sites_e": {"Sr1": 1.42, "Sr2": 1.37}, "mean_basin_volumes_Å3": {"Sr": 19.4, "Au": 34.1, "N": 21.1}}, "ground_state": {"method": "r²SCAN", "program": "our DFT code", "energy_above_hull_meV_per_atom": 3, "magnetic_order": "none"}, "notes_on_the_results": {"notes": ["The remaining notes are on the crystal's structure and ground state.", "The ground state's bands, in r²SCAN, touch or overlap only slightly, and that functional can close a real gap."]}, "run_times": {"this_property": ["Our DFT code, r²SCAN single point with Bader charges (8 atoms, 200 k-points): 18 s on 4 vCPUs (AMD EPYC)."]}}